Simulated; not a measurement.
{"formula": "MoSi2", "space_group": "P6_222", "property": "surface energy and band edges", "of": {"face": "(0 0 0 1)", "termination": "MoSi2, with MoSi2 at 2.19 Å beneath it as cut"}, "method": {"name": "r²SCAN on a slab, with HSE06 for the band edges that are marked so", "program": "dft", "known_error": "In our tests on ten faces, ionisation energies were on average 0.4 eV off in HSE06 and 0.8 in r²SCAN, and up to 1.1 and 1.7 too low (MgO), and seven faces' affinities 0.3 and 0.4 eV off on average, and up to 0.9 and 1.2; the surface energy is untested."}, "notes": ["The band edges given are the crystal's own.", "Broken Si–Si bonds may be left dangling, and a face that rebonds can have a far lower energy and other band edges.", "The surface stress is rough: in our test on one face of a metal, it went from 0.8 to 1.9 N/m with the mesh and the thickness.", "The cut breaks 22.0 Mo–Si (2.57 Å), 11.0 Mo–Mo (3.17 Å) and 11.0 Si–Si (2.55 Å) bonds per nm², for the two new faces together.", "The slab is bare and stoichiometric. A learned potential (PET-OMat) chose its cut and starting positions, from which r²SCAN relaxed it, with its middle held. A reconstruction may have been missed.", "The remaining notes are on the crystal's structure and ground state.", "A real form can lie above another if it is made at high pressure or temperature. DFT can also misrank two forms, as r²SCAN puts rutile above anatase, and hcp Co above bcc.", "In an intermetallic compound, boride, carbide or silicide of a transition metal, the gap in r²SCAN can be too wide as well as too narrow."], "caution": "Some of these results are doubtful; see the notes after them.", "structure": {"cell": {"a": 4.584, "c": 6.576}, "sites": [["Mo", "3c", 0.5, 0, 0], ["Si", "6i", 0.1639, 0.3278, 0]], "relaxed_in": "r²SCAN", "starting_structure": "a calculated one from the Materials Project", "slab": {"atoms": 27, "thickness_A": 19.7, "surface_cell": {"a": 4.58, "b": 4.58, "gamma": 120.0}}}, "values": {"surface_energy_J_per_m2": 2.11, "ionisation_energy_eV": 3.85, "electron_affinity_eV": 3.69, "ionisation_energy_hse06_eV": 3.82, "electron_affinity_hse06_eV": 3.28, "work_function_eV": 4.12, "gap_at_face_eV": 0.0, "tensile_surface_stress_averaged_over_directions_N_per_m": 2.0, "outer_atoms_move_out_from_slab_middle_A": {"Mo": -0.16, "Si": 0.04}}, "measured": ["Measured on MoSi2 (I4/mmm): work function 4.73 eV.", "Measured on MoSi2 (I4/mmm): work function 4.5 eV (approximate mid-value of reported values)."], "ground_state": {"method": "r²SCAN", "program": "dft", "energy_above_hull_meV_per_atom": 30, "magnetic_order": "none"}, "notes_on_the_results": {"notes": ["The face has states of its own at the Fermi level. Moments or a larger reconstruction could open a gap and lower the energy.", "In the slab's middle the Fermi level lies 0.3 eV under the crystal's gap. In a thick crystal, charge would pass between the face and the inside and bend the bands, so the ionisation energy and the affinity may be too low by about as much.", "HSE06 was run on a mesh that is coarse for a slab with no gap, so its band edges are less sure.", "The remaining notes are on the crystal's structure and ground state.", "The crystal lies 30 meV per atom above another structure of this formula, a measured one (COD 1010282) in space group I4/mmm."]}, "run_times": {"this_property": ["The learned potential PET-OMat, first guess at the structure, which DFT may not use (9 atoms): 7 s on 4 vCPUs (AMD EPYC).", "The learned potential PET-OMat, screening and relaxations of candidate slabs, 3 runs (at most 128 atoms): from 55 s (1 face) to 3.0 min (14 faces) on 16 vCPUs, summing to 5.0 min.", "r²SCAN relaxation in a fixed cell, 2 runs (18 atoms, cell with vacuum): 17 s (64 k-points, 4 steps) and 19 s (25 k-points, 5 steps) on 4 vCPUs.", "r²SCAN relaxation in a fixed cell, 16 runs (cell with vacuum): from 14 s (27 atoms, 20 k-points, 5 steps) to 2.4 min (90 atoms, 25 k-points, 6 steps) on 16 vCPUs, summing to 16 min.", "r²SCAN single point, 9 runs: from 8 s (18 atoms, 25 k-points, cell with vacuum) to 1.9 min (9 atoms, 1,836 k-points) on 4 vCPUs, summing to 4.9 min.", "r²SCAN single point, 23 runs: from 16 s (54 atoms, 9 k-points, cell with vacuum) to 3.8 min (90 atoms, 60 k-points, cell with vacuum) on 16 vCPUs (AMD EPYC), summing to 30 min.", "HSE06 single point with band energies (9 atoms, 144 k-points, bands at 1 k-point): 22 s on 16 vCPUs (AMD EPYC).", "r²SCAN single point with band energies, 2 runs (9 atoms, bands at 1 k-point): 5 s (245 k-points) and 6 s (144 k-points) on 4 vCPUs (AMD EPYC).", "HSE06 single point, 6 runs (cell with vacuum): from 92 s (18 atoms, 25 k-points) to 23 min (36 atoms, 15 k-points) on 16 vCPUs (AMD EPYC), summing to 86 min.", "Together these used 37 vCPU-hours.", "These runs were for 6 cuts of its faces together."]}}